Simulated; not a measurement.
{"formula": "LaTiOSe2", "space_group": "C2/m", "property": "electric field gradients and quadrupole couplings", "method": {"name": "r²SCAN", "program": "dft", "known_error": "In our tests on 74 crystals, none a known magnet or with a U, 83 quadrupole couplings lay typically 10% from the measured ones, but small ones can be far off, and in four salts with nearly degenerate d orbitals Fe's Mössbauer splittings were mostly 1.6 to 3 times too large."}, "notes": ["The gradients are for atoms at rest. Vzz is the tensor's principal value of largest size. A coupling is the size of eQVzz/h, for the isotope's tabulated quadrupole moment Q (Stone, IAEA, INDC(NDS)-0833, 2021). A site's number counts its element's sites in the structure's order.", "The gradients are those of the magnetic state, whose order, uneven filling of the orbitals or slight distortion can give a site a gradient or an asymmetry that the structure's symmetry forbids. Where it makes a site's atoms differ, the largest is given. An NQR line leaves out the hyperfine field of that order, which would split it.", "The remaining notes are on the crystal's structure and ground state.", "r²SCAN can choose the wrong magnetic order, or give one to a crystal that really has none."], "caution": "The crystal's structure or ground state is in some doubt; see the notes after the results.", "structure": {"cell": {"a": 11.734, "b": 3.942, "c": 8.575, "beta": 90.54}, "sites": [["La", "4i", 0.2293, 0, 0.3005], ["Ti", "2a", 0, 0, 0], ["Ti", "2d", 0, 0.5, 0.5], ["O", "4i", 0.3392, 0, 0.5579], ["Se", "4i", 0.0516, 0, 0.7018], ["Se", "4i", 0.3584, 0, 0.9583]], "relaxed_in": "r²SCAN", "starting_structure": "a calculated one, made by putting other elements into a structure from the Materials Project or the Crystallography Open Database and relaxing it with the learned potential PET-OMat"}, "values": {"sites": {"La": {"Vzz_1e21_V_per_m2": 10.7, "asymmetry": 0.14, "Vzz_axis": "at 65° to its shortest bond (to O)", "isotope": "139La", "quadrupole_coupling_size_MHz": 53.1, "highest_NQR_line_MHz": 11.3}, "Ti1": {"Vzz_1e21_V_per_m2": -6.9, "asymmetry": 0.38, "isotope": "49Ti", "quadrupole_coupling_size_MHz": 41.2, "highest_NQR_line_MHz": 8.7}, "Ti2": {"Vzz_1e21_V_per_m2": -5.46, "asymmetry": 0.08, "isotope": "49Ti", "quadrupole_coupling_size_MHz": 32.6, "highest_NQR_line_MHz": 6.99}, "O": {"Vzz_1e21_V_per_m2": 0.5, "asymmetry": 0.7, "isotope": "17O", "quadrupole_coupling_size_MHz": 0.31, "highest_NQR_line_MHz": 0.086}, "Se1": {"Vzz_1e21_V_per_m2": -2.08, "asymmetry": 0.57}, "Se2": {"Vzz_1e21_V_per_m2": 3.49, "asymmetry": 0.74}}}, "ground_state": {"method": "r²SCAN", "program": "dft", "energy_above_hull_meV_per_atom": 18, "magnetic_order": "antiferromagnetic"}, "notes_on_the_results": {"notes": ["The remaining notes are on the crystal's structure and ground state.", "Without a U, the gap in r²SCAN of a compound with moments on an open d shell can be several times too narrow."]}, "run_times": {"this_property": ["r²SCAN single point with electric field gradients (20 atoms, 120 k-points, spin-polarised): 94 s on 16 vCPUs (AMD EPYC)."]}}